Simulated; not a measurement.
{"formula": "Sc2TiCo3", "space_group": "Cmmm", "property": "magnetic ground state among collinear orders", "method": {"name": "r²SCAN", "program": "dft", "known_error": "On metals of V to Ni other than oxides and halides in our tests, it told rightly whether a magnet has a net moment or is an antiferromagnet in 82 of 96, made strong magnets' net moments 14% too large on average, and gave moments to 13 of 22 that have no magnetic order. Its competing phases and elements may have used any of our builds. Put on one zero, their energies agreed within 0.13 meV per atom in nine of ten, but about one magnetic run in fifty ended in another state."}, "notes": ["The moments are spins alone, and a site's is that within a sphere whose radius is about 0.4 of its atom's shortest bond.", "A label such as Co1 counts that element's sites, in the structure's order.", "The polarisation is averaged over about 0.1 eV.", "Moments that are too large can reverse the polarisation's sign, as they do in iron.", "r²SCAN puts the magnetic metals Cr, Fe and Co too low in energy beside many of their compounds, so one that has been made can seem unstable, most of all where that element is among its competing phases.", "In our tests r²SCAN made most magnetic metals' net moments too large, a few by over half. A weak moment can be several times too large, and even a large one may not be real."], "caution": "Some of these results are doubtful; see the notes after them.", "structure": {"cell": {"a": 4.379, "b": 13.116, "c": 3.075}, "sites": [["Sc", "4i", 0, 0.3335, 0], ["Ti", "2a", 0, 0, 0], ["Co", "2c", 0.5, 0, 0.5], ["Co", "4j", 0, 0.1561, 0.5]], "relaxed_in": "r²SCAN", "starting_structure": "a calculated one from the Alexandria database"}, "values": {"magnetic_order": "ferrimagnetic", "kind_of_order_is_decided_in_this_method": true, "net_moment_μB_per_formula_unit": 1.26, "magnetisation_T": 0.17, "site_moments_μB": {"Sc": -0.3, "Ti": -0.55, "Co1": 1.25, "Co2": 1.2}, "spin_polarisation_at_fermi_level_percent": 55, "list_of_orders": [{"order": "the ground state's order (spins opposed in all of the Co2–Ti pairs at 2.56 Å, none of the Co1–Co2 pairs at 3.00 Å, none of the Co1–Co1 pairs at 3.07 Å, none of the Co2–Co2 pairs at 3.30 Å and none of the Co1–Co2 pairs at 4.51 Å)", "energy_meV_per_magnetic_atom": 0}, {"order": "spins opposed in none of the Co1–Co2 pairs at 3.00 Å, all of the Co1–Co1 pairs at 3.07 Å, none of the Co2–Co2 pairs at 3.30 Å and none of the Co1–Co2 pairs at 4.51 Å (no moment on Ti)", "energy_meV_per_magnetic_atom": 56}, {"order": "spins opposed in all of the Co2–Ti pairs at 2.56 Å, none of the Co1–Co2 pairs at 3.00 Å, none of the Co1–Co1 pairs at 3.07 Å, all of the Co2–Co2 pairs at 3.30 Å and all of the Co1–Co2 pairs at 4.51 Å (0.4 μB on Ti)", "energy_meV_per_magnetic_atom": 115}]}, "ground_state": {"method": "r²SCAN", "program": "dft", "energy_above_hull_meV_per_atom": 7}, "notes_on_the_results": {"notes": ["By their coarse meshes of k-points, the list's energies can be several meV off.", "This is the lowest state found from 16 collinear starts. The list's distances and energies, per Co, are from rougher runs with fewer k-points, on the structure relaxed from parallel spins. Some spins of a parallel start turned over by themselves, so there is no relaxed parallel state to compare with. The list leaves out further states, from +125 up."]}}